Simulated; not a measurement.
{"formula": "NbF5", "space_group": "Pmc2_1", "property": "band gap", "method": {"name": "HSE06, without phonons or spin–orbit coupling, but for the values that name the coupling", "program": "dft", "known_error": "We have no test on such crystals, and in our tests on other compounds of early transition metals HSE06 was usually wider than the measured gap, mostly an edge of absorption, by 0.4 to 1.0 eV."}, "notes": ["Coordinates of k are in the reciprocal axes of the conventional cell."], "structure": {"cell": {"a": 5.75, "b": 7.323, "c": 9.276}, "sites": [["Nb", "2a", 0, 0.0622, 0], ["Nb", "2b", 0.5, 0.4002, 0.1064], ["F", "2a", 0, 0.0842, 0.6638], ["F", "2a", 0, 0.2871, 0.9076], ["F", "2b", 0.5, 0.3048, 0.9202], ["F", "2b", 0.5, 0.368, 0.3044], ["F", "4c", 0.242, 0.0512, 0.4086], ["F", "4c", 0.2449, 0.2002, 0.1252], ["F", "4c", 0.2646, 0.4322, 0.591]], "relaxed_in": "r²SCAN+rVV10", "starting_structure": "a guess, made by putting other elements into another crystal's structure, and relaxing or resizing it with learned potentials"}, "values": {"band_gap_eV": 7.13, "gap_type": "indirect", "valence_top_at": "zone-boundary point k = (0.5, 0, 0)", "conduction_bottom_at": "Γ", "least_direct_gap_eV": 7.19, "least_direct_gap_at": "Γ", "band_gap_with_spin_orbit_eV": 7.13}, "ground_state": {"method": "r²SCAN+rVV10", "program": "dft", "energy_above_hull_meV_per_atom": 28, "band_gap_eV": 5.64, "magnetic_order": "none"}, "notes_on_the_results": {"notes": ["Spin–orbit coupling doesn't change the gap in r²SCAN on this structure, and so is taken not to change HSE06's.", "The remaining notes are on the crystal's structure and ground state.", "The crystal's relaxation began in space group P2_1 with 24 atoms in the primitive cell, and ended within 0.03 Å of the higher symmetry of space group Pmc2_1.", "The crystal lies 28 meV per atom above another structure of this formula, one from the Materials Project in space group C2/m."]}, "run_times": {"this_property": ["HSE06 single point with band energies (24 atoms, 12 k-points, bands at 4 k-points): 23 s on 16 vCPUs (AMD EPYC).", "r²SCAN single point (24 atoms, 24 k-points): 15 s on 4 vCPUs (AMD EPYC).", "r²SCAN single point (24 atoms, 96 k-points): 16 s on 16 vCPUs (AMD EPYC).", "r²SCAN single point with band energies, 2 runs (24 atoms, 24 k-points): 14 s (bands at 26 k-points) and 18 s (bands at 75 k-points) on 16 vCPUs (AMD EPYC).", "r²SCAN+SOC single point with band energies (24 atoms, 24 k-points, with a search for the band edges over many further k-points): 1.9 min on 16 vCPUs (AMD EPYC).", "Together these used 50 vCPU-minutes.", "Of these, the runs added for a study of the band edges with spin–orbit coupling (methods run: r²SCAN, r²SCAN+SOC) used 44 vCPU-minutes.", "A calculation may also rest on runs that weren't added for it."]}}